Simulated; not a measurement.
{"formula": "La2O2(SO4)", "space_group": "I-42m", "property": "Bader charges", "method": {"name": "r²SCAN, with Bader's analysis of the density", "program": "our DFT code", "known_error": "In our tests on over 100 crystals, our DFT code's and VASP's mean charges of an element differed by 0.01 e in the median, and by about 0.3 e at most, in perchlorates, where our DFT code's match a calculation with all the electrons."}, "notes": ["Sites are numbered by element in the order of the structure's list, and are given only where an element's atoms differ by 0.05 e or more.", "A Bader charge is not an oxidation state: in a salt it's usually smaller, and in an alloy it also counts how the atoms share the space.", "Our own script averages the atoms' charges, and gives any maximum of the density on a bond between two like atoms of a non-metal or metalloid to those atoms.", "The remaining notes are on the crystal's structure and ground state.", "The gap in r²SCAN is typically 20 to 30% too narrow, by our tests."], "values": {"mean_charges_e": {"La": 2.21, "S": 4.12, "O": -1.42}, "charges_of_unlike_sites_e": {"O1": -1.36, "O2": -1.45}, "mean_basin_volumes_Å3": {"La": 19.5, "S": 3.4, "O": 15.2}}, "structure": {"cell": {"a": 4.233, "c": 14.929}, "sites": [["La", "4e", 0, 0, 0.3281], ["S", "2a", 0, 0, 0], ["O", "4d", 0, 0.5, 0.25], ["O", "8i", 0.1988, 0.1988, 0.0582]], "relaxed_in": "r²SCAN", "starting_structure": "a guess, made by putting other elements into another crystal's structure, and relaxing or resizing it with learned potentials"}, "ground_state": {"method": "r²SCAN", "program": "our DFT code", "energy_above_hull_meV_per_atom": 81, "magnetic_order": "none"}, "notes_on_the_results": {"notes": ["The remaining notes are on the crystal's structure and ground state.", "The crystal lies 81 meV per atom above another structure of this formula, one from the Materials Project in space group C2/c."]}, "run_times": {"this_property": ["Our DFT code, r²SCAN single point with Bader charges (9 atoms, 400 k-points): 15 s on 4 vCPUs (AMD EPYC)."]}}